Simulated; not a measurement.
{"formula": "CuNb2O6", "space_group": "P-1", "property": "phonon spectrum", "method": {"name": "harmonic phonons by finite displacements in r²SCAN", "program": "The DFT code for the forces and phonopy 4.13 for the interpolation, with our own scripts for the force constants and sums", "known_error": "In our tests of r²SCAN on magnetic insulators, mostly with a U, the highest optical frequency at Γ, without any longitudinal shift, was typically 1% from the measured one and at worst 35% (17 crystals), and the entropy, which lacks the spins' part, up to 22% too low (4)."}, "notes": ["The force constants are from frozen waves at 8 distinct wavevectors, on a superlattice that is at least 7 Å across.", "The LO–TO splitting is from Born charges and ε∞ found by perturbation theory with PBEsol+U, on the crystal as relaxed in PBEsol+U, with a U of 7 eV on Cu, so the longitudinal modes and the highest frequency are less sure than the rest.", "The optical frequencies at Γ are without the shift of the longitudinal modes.", "On a superlattice under 10 Å across the displacements may be off by 5% or more, since it has few of the long waves on which they rest.", "The sums over the modes are given whether or not the crystal survives to each temperature, and leave out anharmonicity, thermal expansion and the spins' part.", "An instability between the calculated wavevectors could be missed, as could a weak one to a uniform strain.", "The Debye temperature is that of a Debye spectrum with the same mean frequency, and can lie far from the usual one, which rests on the sound waves.", "The dispersion's lines are in the reciprocal axes of the conventional cell, and run from Γ up to the wave that doubles the primitive cell. A point with * is interpolated, which is least sure for the lowest branches, and can make a real mode imaginary. At ζ = 0 the longitudinal modes have their shift for that direction. On a superlattice under 10 Å across, a low mode with * can be off by half or more, as one was in our test of HfVGe.", "Wavevectors q are in the reciprocal axes of the conventional cell.", "The remaining notes are on the crystal's structure and ground state.", "r²SCAN can choose the wrong magnetic order, or give one to a crystal that really has none."], "caution": "The crystal's structure or ground state is in some doubt; see the notes after the results.", "values": {"has_imaginary_modes": false, "highest_frequency_cm-1": 903, "optical_frequencies_at_gamma_cm-1": [125, 152, 157, 183, 204, 235, 244, 246, 291, 295, 301, 304, 344, 363, 420, 436, 475, 489, 514, 659, 686, 704, 812, 865], "highest_longitudinal_frequency_at_gamma_cm-1": 903, "frequencies_at_zone_boundary_cm-1": {"q = (1/2, 0, 1/2)": [32, 109, 130, 150, 164, 189, 204, 232, 255, 260, 279, 294, 315, 345, 349, 380, 383, 417, 422, 431, 466, 667, 693, 741, 742, 864, 871], "q = (1/2, 1/2, 0)": [48, 117, 139, 143, 178, 188, 192, 201, 240, 263, 270, 294, 316, 337, 369, 391, 397, 411, 413, 435, 461, 651, 686, 757, 769, 860, 878], "q = (0, 0, 1/2)": [52, 89, 101, 114, 119, 155, 170, 202, 255, 260, 266, 276, 284, 295, 306, 322, 375, 410, 465, 491, 514, 548, 660, 680, 714, 867, 879], "q = (1/2, 0, 0)": [69, 100, 112, 147, 167, 168, 226, 230, 251, 255, 267, 313, 318, 342, 344, 366, 409, 415, 420, 432, 441, 664, 708, 741, 755, 862, 863], "q = (0, 1/2, 1/2)": [70, 92, 125, 129, 150, 158, 179, 205, 220, 242, 267, 268, 280, 299, 314, 333, 378, 393, 473, 479, 500, 516, 661, 722, 819, 823, 854], "q = (1/2, 1/2, 1/2)": [73, 117, 150, 152, 165, 174, 176, 210, 225, 257, 284, 304, 316, 326, 359, 369, 399, 407, 416, 445, 469, 651, 700, 747, 774, 853, 872], "q = (0, 1/2, 0)": [89, 106, 109, 119, 141, 157, 188, 193, 237, 242, 259, 274, 304, 308, 316, 322, 355, 457, 463, 471, 478, 514, 660, 721, 747, 846, 897]}, "dispersion_cm-1": {"(ζ, 0, 0)": {"ζ = 0": [0, 0, 0, 127, 152, 157, 187, 207, 235, 244, 258, 291, 301, 301, 318, 344, 385, 422, 436, 475, 489, 659, 674, 704, 792, 814, 865], "ζ = 1/4*": [60, 67, 89, 150, 163, 189, 215, 237, 238, 249, 254, 279, 299, 321, 346, 355, 385, 423, 436, 445, 458, 660, 704, 710, 780, 829, 872], "ζ = 1/2": [69, 100, 112, 147, 167, 168, 226, 230, 251, 255, 267, 313, 318, 342, 344, 366, 409, 415, 420, 432, 441, 664, 708, 741, 755, 862, 863]}, "(0, ζ, 0)": {"ζ = 0": [0, 0, 0, 126, 152, 157, 187, 221, 235, 244, 255, 291, 296, 301, 344, 359, 381, 427, 436, 475, 489, 514, 659, 704, 773, 865, 891], "ζ = 1/4*": [60, 65, 110, 123, 147, 157, 187, 206, 231, 238, 263, 281, 289, 302, 325, 340, 382, 441, 454, 466, 483, 514, 660, 703, 772, 857, 893], "ζ = 1/2": [89, 106, 109, 119, 141, 157, 188, 193, 237, 242, 259, 274, 304, 308, 316, 322, 355, 457, 463, 471, 478, 514, 660, 721, 747, 846, 897]}, "(0, 0, ζ)": {"ζ = 0": [0, 0, 0, 126, 152, 157, 183, 208, 235, 244, 247, 291, 295, 301, 313, 344, 367, 426, 436, 489, 514, 557, 659, 688, 704, 865, 882], "ζ = 1/4*": [34, 50, 74, 116, 144, 159, 183, 192, 246, 250, 259, 283, 293, 300, 306, 335, 371, 416, 453, 489, 514, 554, 660, 683, 710, 866, 881], "ζ = 1/2": [52, 89, 101, 114, 119, 155, 170, 202, 255, 260, 266, 276, 284, 295, 306, 322, 375, 410, 465, 491, 514, 548, 660, 680, 714, 867, 879]}}, "density_of_states": {"bin_width_cm-1": 50, "percent_of_modes": [1, 5, 9, 10, 9, 13, 9, 7, 8, 6, 1, 1, 1, 5, 5, 3, 2, 6, 0]}, "mean_frequency_cm-1": 377, "mean_frequency_by_element_cm-1": {"Cu": 195, "Nb": 260, "O": 447}, "debye_temperature_of_the_mean_frequency_K": 724, "widest_gap_cm-1": 0, "zero_point_energy_meV_per_atom": 70.2, "vibrational_free_energy_meV_per_atom": {"50 K": 70, "100 K": 69, "200 K": 60, "298 K": 44, "600 K": -40, "1000 K": -207}, "vibrational_entropy_J_per_K_mol_atoms": {"50 K": 1.1, "100 K": 4.5, "200 K": 12.2, "298 K": 18.9, "600 K": 33.6, "1000 K": 45.7}, "isochoric_heat_capacity_J_per_K_mol_atoms": {"50 K": 2.6, "100 K": 7.6, "200 K": 14.8, "298 K": 18.7, "600 K": 22.9, "1000 K": 24.1}, "isochoric_specific_heat_at_298_K_J_per_g_K": 0.486, "mean_on_site_force_constant_N_per_m": {"Cu": 187, "Nb": 557, "O": 236}, "rms_displacement_along_one_axis_at_298_K_Å": {"Cu": 0.092, "Nb": 0.064, "O": 0.09}, "rms_displacement_along_one_axis_at_0_K_Å": {"Cu": 0.044, "Nb": 0.032, "O": 0.057}, "rms_displacement_by_axis_at_298_K_Å": {"Cu": {"a": 0.117, "b": 0.071, "c": 0.068}, "Nb": {"a": 0.059, "b": 0.063, "c": 0.067}, "O": {"a": 0.097, "b": 0.081, "c": 0.086}}}, "structure": {"cell": {"a": 3.849, "b": 5.148, "c": 6.534, "alpha": 66.04, "beta": 85.95, "gamma": 71.2}, "sites": [["Cu", "1a", 0, 0, 0], ["Nb", "2i", 0.1712, 0.636, 0.6416], ["O", "2i", 0.0152, 0.9746, 0.7085], ["O", "2i", 0.2442, 0.3052, 0.8974], ["O", "2i", 0.3134, 0.3937, 0.4263]], "relaxed_in": "r²SCAN", "starting_structure": "a calculated one from the Open Quantum Materials Database"}, "ground_state": {"method": "r²SCAN", "program": "dft", "energy_above_hull_meV_per_atom": 31, "magnetic_order": "antiferromagnetic"}, "notes_on_the_results": {"notes": ["The zone's boundary is listed only where a wave doubles the cell. The softest mode there has 61% of its kinetic energy on Cu and 34% on O, and moves the atoms mostly along a. Cu moves furthest.", "The spectrum has no gap wider than 6 cm⁻¹.", "The forces are those of its calculated antiferromagnetic order at 0 K.", "The remaining notes are on the crystal's structure and ground state.", "Another structure of this formula, a measured one (COD 1006090) in space group P2_1/c, lies 29 meV per atom below the crystal.", "A non-collinear magnetic order, of which none was calculated, is likely to be lower.", "Without a U, the gap in r²SCAN of a compound with moments on an open d shell can be several times too narrow."]}, "run_times": {"this_property": ["r²SCAN single point, 136 runs (spin-polarised): from 11 s (18 atoms, 128 k-points) to 46 s (36 atoms, 64 k-points) on 16 vCPUs, summing to 66 min.", "PBEsol+U single point, 4 runs (18 atoms, spin-polarised): from 8 s (30 k-points, light settings) to 11 s (40 k-points) on 4 vCPUs (AMD EPYC), summing to 39 s.", "PBEsol+U single point (18 atoms, 196 k-points, spin-polarised): 20 s on 16 vCPUs (AMD EPYC).", "PBEsol+U search for the lowest filling of the orbitals, 2 runs (18 atoms, 12 k-points, spin-polarised, light settings): 5 to 13 s each on 4 vCPUs (AMD EPYC).", "PBEsol+U relaxation (18 atoms, 40 k-points, spin-polarised, 7 steps): 13 s on 16 vCPUs (AMD EPYC).", "PBEsol+U single point with band energies, 3 runs (18 atoms, 196 k-points, spin-polarised): from 18 s (bands at 30 k-points) to 27 s (bands at 164 k-points) on 16 vCPUs (AMD EPYC), summing to 66 s.", "PBEsol+U DFPT permittivity and Born charges with their ground state (18 atoms, 80 k-points, further k-points of its own for the field's response, spin-polarised): 71 s on 16 vCPUs (AMD EPYC).", "phonopy, phonon spectrum and thermal properties from given force constants (9 atoms): 5 s on 4 vCPUs (Intel Xeon).", "phonopy, phonon density of states from given force constants (9 atoms): 2 s on 4 vCPUs (Intel Xeon).", "phonopy, phonon dispersion from given force constants (9 atoms): 2 s on 4 vCPUs (Intel Xeon).", "Together these used 18 vCPU-hours."]}}